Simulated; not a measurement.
{"formula": "AuI", "space_group": "P4_2/ncm", "property": "relaxed structure and ground state", "method": {"name": "r²SCAN", "program": "ABINIT 10.8.3", "in_general": "The crystal is relaxed with density functional theory in ABINIT, a plane-wave PAW code, using r²SCAN, a meta-GGA functional, with spin. DFT starts from a learned potential's guess (PET-MAD or PET-OMat) where that lies near the starting structure, and from the starting structure too where the guess goes far. A few collinear magnetic orders are tried wherever a moment survives, and the relaxation keeps the starting symmetry unless such an order lowers it. All this is at 0 K, for perfectly ordered crystals, without zero-point energy, spin–orbit coupling, a Hubbard U or long-range dispersion forces. ABINIT's PAW files are the JTH set, which was made with PBE.", "caveats": ["Spin–orbit coupling, which is left out, may narrow this gap. In our tests on 207 iodides, pooled over methods from PBE and r²SCAN to hybrids and G₀W₀, it took 0.2 eV off the gap in the median, and up to 0.5."]}, "values": {"volume_Å3_per_atom": 34.3, "density_g_per_cm3": 7.84, "formation_energy_eV_per_atom": -0.061, "band_gap_eV": 1.77, "least_direct_gap_eV": 2.03, "magnetic_order": "none"}, "structure": {"origin_choice": 2, "cell": {"a": 4.336, "c": 14.595}, "sites": [["Au", "4c", 0, 0, 0.5], ["I", "4e", 0.25, 0.25, 0.1478]], "relaxed_in": "r²SCAN", "starting_structure": "a measured one from the Crystallography Open Database", "before_relaxation": {"space_group": "P4_2/ncm", "origin_choice": 2, "cell": {"a": 4.35, "c": 13.73}, "sites": [["Au", "4c", 0, 0, 0.5], ["I", "4e", 0.25, 0.25, 0.153]]}}, "measured": ["Measured at an unlisted temperature: a = 4.350 Å and c = 13.730 Å (Wyckoff, Crystal Structures, volume 1, 1963; COD 9008986). The relaxed volume is 5.6% larger. In the measured cell, the relaxed fractional coordinates put every atom within 0.08 Å of its measured place."], "notes_on_the_results": {"notes": ["Relaxed AuI: space group P4_2/ncm, 8 atoms in the primitive cell, 34.30 Å³ per atom, 7.84 g/cm³", "Neighbours: Au has 2 I at 2.65 Å (180° apart) and 4 Au at 3.07 Å. I has 2 Au at 2.65 Å (71° apart).", "The strongest bonds, judged by their lengths, form layers, and the shortest contact between those is I–I at 4.28 Å.", "Formation energy: −0.061 eV per atom, from fcc Au (space group Fm-3m) and solid I₂ (space group Cmce).", "Magnetism: no moments survive from a start with parallel spins.", "Band gap (r²SCAN): 1.77 eV, indirect, from Γ to a point near k = (0.47, 0, 0). The least direct gap is 2.03 eV, at Γ. Spin–orbit coupling, which is left out, may narrow this gap. In our tests on 207 iodides, pooled over methods from PBE and r²SCAN to hybrids and G₀W₀, it took 0.2 eV off the gap in the median, and up to 0.5. Here k is in the reciprocal axes of the conventional cell."]}, "run_times": {"this_calculation": ["ABINIT, r²SCAN single point (8 atoms, 18 k-points, spin-polarised, light settings): 1.7 min on 16 vCPUs (Intel Xeon).", "The learned potential PET-OMat, finite-difference Hessian to precondition DFT's relaxation, 2 runs (8 atoms): 8 to 11 s each on 4 vCPUs.", "ABINIT, r²SCAN relaxation, 2 runs (8 atoms): 4.4 min (18 k-points, 4 steps) and 4.9 min (72 k-points, 3 steps) on 16 vCPUs (Intel Xeon).", "ABINIT, r²SCAN single point with band energies (8 atoms, 32 k-points, bands at 78 k-points): 2.8 min on 16 vCPUs (Intel Xeon).", "Together these used 3.7 vCPU-hours."]}}